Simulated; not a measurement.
{"formula": "Ba(BF4)2", "space_group": "R-3m", "property": "orbital make-up of the electronic states", "method": {"name": "r²SCAN, with Löwdin's projections of the states", "program": "our DFT code", "known_error": "In our tests on 61 crystals, our DFT code and VASP agreed within 0.05 eV on a centre and 1 point on a share nine times in ten, but another choice of orbitals often changes a share by 10 to 60% of itself, and typically moves a centre by 0.1 eV, or by 0.3 for an early metal's d and 0.7 for a metal's p."}, "notes": ["Our DFT code projects the states on free atoms' orbitals, made orthogonal by Löwdin's method, and our own script averages over energy, so counts and shares are approximate.", "A shell's centre is the mean energy of the middle 80% of its filled states, over all its element's atoms, and its marks are the means around their 10% and 90% points. Its count includes its share of the bonds, so a formally empty shell has one too.", "What a shell has below the lowest energy that is counted, as in the 2s bands of N, O and F, is left out, so its count can be short.", "Energies are from the valence-band top, and states are counted down to −12 eV, or −17 for Ba 5p. A shell may have gaps between its marks, so its centre is a mean and needn't be a level. Weight in a distant band can pull a mark far out, and the centre too.", "The shares of the highest filled and the lowest empty state are means over any states that are degenerate with them. Those within 0.3 eV can differ, since a flatter band nearby can outweigh that state.", "The empty d shell of Ba is projected on for the shares, and not for the counts.", "The d shell of Ba is wide enough to take in part of the neighbours' states, so its weight in the filled states can be too high.", "These states are calculated without spin–orbit coupling, which would split Ba 5p.", "The remaining notes are on the crystal's structure and ground state.", "The gap of a halide in r²SCAN is typically 25 to 35% too narrow, by our tests."], "caution": "Some of these results are doubtful; see the notes after them.", "values": {"filled_shells": {"Ba 5p": {"electrons_per_atom": 6.0, "centre_eV": -8.47, "lower_mark_eV": -8.6, "upper_mark_eV": -7.3}, "B 2p": {"electrons_per_atom": 0.8, "centre_eV": -4.14, "lower_mark_eV": -4.5, "upper_mark_eV": -3.4}, "F 2p": {"electrons_per_atom": 5.6, "centre_eV": -1.92, "lower_mark_eV": -4.8, "upper_mark_eV": -0.3}}, "shares_within_0.3_eV_of_the_valence_band_top_percent": {"F 2p": 100}, "shares_within_0.3_eV_of_the_conduction_band_bottom_percent": {"Ba 5d": 7, "F 2p": 2, "B 2p": 1, "the rest": 90}, "shares_of_the_highest_filled_state_percent": {"F 2p": 100}, "shares_of_the_lowest_empty_state_percent": {"Ba 5d": 3, "F 2p": 1, "the rest": 96}}, "structure": {"cell": {"a": 5.208, "c": 17.874}, "sites": [["Ba", "3a", 0, 0, 0], ["B", "6c", 0, 0, 0.2298], ["F", "6c", 0, 0, 0.1525], ["F", "18h", 0.1456, 0.8544, 0.2581]], "relaxed_in": "r²SCAN", "starting_structure": "a calculated one from the Alexandria database"}, "ground_state": {"method": "r²SCAN", "program": "our DFT code", "energy_above_hull_meV_per_atom": 14, "magnetic_order": "none"}, "notes_on_the_results": {"notes": ["The highest energy at which Ba 5p holds most of the states is −8.38 eV, and the next band begins 2.35 eV above that.", "The rest of the states lies in shells that aren't named, such as most elements' outer s, or in no orbital, as between the atoms. At the conduction-band bottom it is so large that the named shells are a poor description. Most metals' empty p shells aren't projected on, so their neighbours' counts and shares take in part of that weight.", "The remaining notes are on the crystal's structure and ground state.", "The crystal's relaxation began in space group C2/m with 11 atoms in the primitive cell, and ended within 0.03 Å of the higher symmetry of space group R-3m.", "The crystal lies 14 meV per atom above another structure of this formula, a measured one (COD 2016138) in space group C2/m."]}, "run_times": {"this_property": ["Our DFT code, r²SCAN single point with density of states, 2 runs (11 atoms, 180 k-points, 1,690-point k-mesh for the density of states): 17 s each on 16 vCPUs (AMD EPYC).", "Of these, the runs added for the analysis of the shells (methods run: r²SCAN) used 4.5 vCPU-minutes.", "Of these, the runs added for the analysis of the band edges (methods run: r²SCAN) used 4.5 vCPU-minutes.", "A calculation may also rest on runs that weren't added for it."]}}